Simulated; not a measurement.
{"fragment": "CH3C(O)NCH2", "formula": "C3H5NO", "face": "Rh(111)", "about": "Part of a network of reactions for the thermal atomic layer deposition of Rh on itself. The slab was cut from the crystal at rev-vdW-DF2's lattice (a = 3.811 Å), and is 6.6 Å thick, with its lowest 50% of atoms held. In rev-vdW-DF2's tests of this slab with Cl, CO and an adatom, a finer k-mesh than the energies' moved an energy of adsorption by up to 0.01 eV (0.6%), a wider cell (where the site was the same) by 0.04 eV (2.1%), and more held layers by 0.06 eV (3.0%), where the percentages are of those energies' mean size. The clean slab has no moment in rev-vdW-DF2, but r²SCAN+rVV10 has a magnetic state that is 3 meV an atom lower, which isn't used.", "method": "Plane-wave PAW DFT. rev-vdW-DF2 made the structures and vibrations, from starts that learned potentials proposed, and r²SCAN+rVV10, optB88-vdW and RPBE are single points on those structures. optB88-vdW is close kin to rev-vdW-DF2, so their agreement shows little, and RPBE has no dispersion, so it binds large fragments too weakly. A star marks what is adsorbed. Each fragment is alone in its cell on a clean face, where a film that grows is crowded and rough. Energies are electronic, with no zero-point energy unless they say so. The slab is Rh64, with its lowest 32 atoms held, in a cell of 1.01 nm² by 25 Å, with a dipole correction. Its k-mesh is 2×2 shifted for structures and 3×3 shifted for energies, which are extrapolated from a Gaussian smearing of 0.2 eV. Each energy had a search for lower electronic states. rev-vdW-DF2's also tested for a magnet, and the other methods have spin only where it found one. Free molecules and solids were relaxed in rev-vdW-DF2 too, in cells and meshes of their own, and each method has one cutoff for them and the slab. Atoms count as bonded within 1.22 times the sum of their covalent radii plus 0.1 Å, and hollows of different stacking aren't told apart. Wavenumbers are with the slab held still, so by the reduced mass the stretch of a bond to one of its atoms is too low, by up to about half where that atom is much the lighter.", "search": "The learned potential PET-MAD relaxed 112 starts, which were made by docking it at random sites. It then tried 96 changes to the lowest. Another learned potential relaxed 144 more starts. DFT relaxed 2 of the proposed structures.", "known_errors": ["Against 9 binding energies of H, O and small molecules on Ru, Rh and Ir, derived from measurements, the mean absolute error was 0.33 eV (29% of the mean size) in rev-vdW-DF2, 0.49 (43%) in r²SCAN+rVV10, 0.33 (29%) in optB88-vdW and 0.29 (25%) in RPBE. In rev-vdW-DF2, all of them were too strong. RPBE's error is mostly that of NH₃ and two alkanes, which it binds too weakly or not at all. In rev-vdW-DF2, 7 differences between them of over 0.2 eV (0.61 on average) were 25% off, and 100% had the right sign. So rev-vdW-DF2 missed our pass mark (0.2 eV and 25%, with differences under 50% off and 85% right in sign). Trends between faces are barely tested. No measured case had a halogen, a precursor or a large ligand, or was on Mo or a compound.", "A random 75 early fragments were searched again, about three times as hard and from another seed. In rev-vdW-DF2 that found a state over 0.1 eV lower (3% of a mean formation energy) in 6 of them, by at most 0.8 eV. The larger ones among them had had about 50 to 65 starts on PET-MAD, where later ones have 112."], "adsorption_energy_eV": {"reaction": "CH3C(O)NCH2(g) → CH3C(O)NCH2*", "rev-vdW-DF2": -2.47, "r²SCAN+rVV10": -2.86, "optB88-vdW": -2.43, "RPBE": -1.09, "range": "1.77 eV, 80% of their mean size (0.43 eV without RPBE)", "signs": "agree"}, "formation_energy_eV": {"reaction": "3 CH4(g) + NH3(g) + H2O(g) → CH3C(O)NCH2* + 6 H2(g)", "rev-vdW-DF2": 2.48, "r²SCAN+rVV10": 2.72, "optB88-vdW": 2.4, "RPBE": 4.26, "range": "1.86 eV, 63% of their mean size (0.32 eV without RPBE)", "signs": "agree"}, "desorption": {"about": "Whole, by detailed balance with an ideal gas, assuming that every collision sticks with no barrier, on 15 sites a nm². It may react sooner. The adsorbate's atoms vibrate harmonically on a rigid slab, with imaginary modes and those under 50 cm⁻¹ raised to that, which understates the entropy of what is loosely bound.", "°C": [200, 300, 400], "rev-vdW-DF2_zero_point_change_on_adsorbing_eV": 0.05, "free_energy_of_adsorption_at_10_Pa_eV": {"rev-vdW-DF2": [-0.98, -0.67, -0.37], "r²SCAN+rVV10": [-1.37, -1.07, -0.77], "optB88-vdW": [-0.94, -0.64, -0.34], "RPBE": [0.4, 0.71, 1.01]}, "log10_rate_constant_per_s": {"rev-vdW-DF2": [-6.4, -2.0, 1.1], "r²SCAN+rVV10": [-10.6, -5.5, -1.8], "optB88-vdW": [-6.0, -1.7, 1.4], "RPBE": [8.3, 10.2, 11.4], "range": [18.9, 15.7, 13.2], "range_without_RPBE": [4.6, 3.8, 3.2]}}, "in_rev-vdW-DF2": {"bonded": "C to 1 Rh; N to 2 Rh; O to 1 Rh", "bonds_to_the_slab_Å": {"C1–Rh(s)": [2.09], "N4–Rh(s)": [2.13, 2.13], "O10–Rh(s)": [2.11]}, "own_bonds_Å": {"C1–N4": 1.45, "N4–C5": 1.37, "C5–C6": 1.5, "C5–O10": 1.26}, "bader_charge_e": -0.47, "bader_charges_e": {"C1": 0.21, "N4": -1.06, "C5": 1.25, "C6": 0.02, "O10": -1.07}, "work_function_eV": {"clean": 5.43, "with_it": 4.42}, "d_band_centre_of_the_bonded_atoms_when_clean_eV": -1.77, "largest_move_of_a_slab_atom_Å": 0.12, "wavenumbers_cm-1": "43 126 149 160 173 239 271 296 485 535 582 592 645 820 975 1003 1018 1093 1113 1287 1345 1395 1402 1419 1483 2916 2951 2988 3006 3070", "poses_and_their_eV_above_it_on_the_structures_mesh": [["C to 1 Rh; N to 2 Rh; O to 1 Rh", 0.0], ["C to 1 Rh; N to 1 Rh; O to 1 Rh", 0.45]], "structure_Å": "C1 0.00 0.00 2.03; H2 -0.73 0.64 2.56; H3 0.19 -0.95 2.56; N4 1.22 0.70 1.68; C5 2.11 1.23 2.57; C6 1.86 1.10 4.04; H7 0.89 1.57 4.29; H8 2.66 1.58 4.60; H9 1.79 0.04 4.32; O10 3.15 1.82 2.17; Rh(s) -0.70 -0.41 0.11; Rh(s) 2.02 -0.40 0.04; Rh(s) 0.67 1.94 0.04; Rh(s) 3.43 1.97 0.07"}, "run_times": ["a search for a fragment's poses with the learned potential PET-MAD (74 atoms): 647 s on 16 vCPUs (Intel Xeon).", "relaxations with a learned potential, and not DFT (74 atoms): 28 s on one shared H100.", "rev-vdW-DF2 relaxation of a slab, 3 runs (64 to 74 atoms): 27 to 323 s each on 16 vCPUs (AMD EPYC, Intel Xeon).", "rev-vdW-DF2 single point on a slab, with a search for lower electronic states, 3 runs (64 to 74 atoms): 18 to 1,080 s each on 16 vCPUs (AMD EPYC, Intel Xeon).", "r²SCAN+rVV10 single point on a slab, with a search for lower electronic states, 2 runs (64 to 74 atoms): 101 to 480 s each on 16 vCPUs (AMD EPYC, Intel Xeon).", "optB88-vdW single point on a slab, with a search for lower electronic states, 2 runs (64 to 74 atoms): 40 to 132 s each on 16 vCPUs (AMD EPYC, Intel Xeon).", "RPBE single point on a slab, with a search for lower electronic states, 2 runs (64 to 74 atoms): 29 to 69 s each on 16 vCPUs (AMD EPYC).", "rev-vdW-DF2 force constants of an adsorbate by finite differences in the DFT code, 2 runs (74 atoms): 530 to 595 s each on 16 vCPUs (AMD EPYC)."]}